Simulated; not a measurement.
{"formula": "GaGeSbSe", "space_group": "P3m1", "property": "Pockels effect", "method": {"name": "r²SCAN perturbation theory for χ⁽²⁾, the Raman tensors and the Born charges, and r²SCAN+rVV10 finite displacements for the vibrations at Γ, in a clamped cell at 0 K and at low optical frequency", "program": "The DFT code, with our own scripts for combining those by Veithen, Gonze and Ghosez's formula", "known_error": "The error of these figures isn't known, since our tests against measurement counted no such run."}, "notes": ["A direction in square brackets is a lattice vector's.", "The values leave out spin–orbit coupling."], "caution": "Some of these results are doubtful; see the notes after them.", "structure": {"cell": {"a": 3.956, "c": 8.052}, "sites": [["Ga", "1a", 0, 0, 0], ["Ge", "1a", 0, 0, 0.3001], ["Sb", "1b", "1/3", "2/3", 0.4577], ["Se", "1c", "2/3", "1/3", 0.8701]], "relaxed_in": "r²SCAN+rVV10", "starting_structure": "a calculated one from the Alexandria database"}, "values": {"largest_r_pm_per_V": null, "largest_n3r_pm_per_V": null, "largest_n3r_over_the_permittivity_along_the_field_pm_per_V": null}, "ground_state": {"method": "r²SCAN+rVV10", "program": "dft", "energy_above_hull_meV_per_atom": 73, "magnetic_order": "none"}, "notes_on_the_results": {"notes": ["This run failed a check, so its figures are only in these notes, as calculated, and aren't given as values. In r²SCAN+rVV10 the least direct gap is only 0.55 eV, under our limit of 0.7 eV, below which a response of third order depends strongly on the gap, and may not be converged.", "The electrons' response keeps r²SCAN's own gap, which is about 1.0 eV on its k-mesh, though a mesh can miss the band edges. The cell is clamped, as above its acoustic resonances, so the part that a piezoelectric strain adds is left out.", "r in pm/V, with its electrons' and its ions' parts in brackets, and x along a and z along c: r₃₃ = −14.7 (−14.2, −0.53), r₅₁ = −7.40 (−6.59, −0.81), r₁₃ = −5.26 (−5.40, +0.14), r₂₂ = −2.24 (−2.00, −0.24), and symmetry gives the rest.", "The largest coefficient for any polarisation of the light and direction of the field is 14.7 pm/V, for light polarised along c and a field along c. The clamped permittivity along that field is 9.53.", "Of that coefficient, taken as positive, the electrons give +14.2 pm/V and the ions +0.53. The ions' largest parts come from the vibrations at 119 cm⁻¹ (+1.18 pm/V, with its kinetic energy 52% on Se and 39% on Sb), 219 cm⁻¹ (−0.39 pm/V, with 40% on Ga, 23% on Se, 19% on Ge and 19% on Sb) and 296 cm⁻¹ (−0.26 pm/V, with 56% on Ge and 34% on Ga).", "The electrons' refractive index n at low frequency is 3.372 for light polarised across c and 3.053 along it. A field E changes the refractive index n by −n³rE/2.", "The product n³r reaches 435 pm/V, for light polarised along [1 −1 1] and a field at θ = 37° from z and φ = −30° from x. There n is 3.176 and r is 13.5 pm/V, of which the electrons give +12.8 pm/V and the ions +0.74. The ions' largest parts come from the vibrations at 119 cm⁻¹ (+0.61 pm/V, with its kinetic energy 52% on Se and 39% on Sb) and 189 cm⁻¹ (+0.57 pm/V, with 51% on Ga and 48% on Se).", "The ratio of n³r to the clamped permittivity along the field reaches 44.0 pm/V, for about the same light and field as r.", "The remaining notes are on the crystal's structure and ground state.", "In r²SCAN+rVV10, a gap as narrow as this crystal's is often half the real one, or less."]}, "run_times": {"this_property": ["r²SCAN DFPT Raman tensors and χ⁽²⁾ with their ground state (4 atoms, 108 k-points, 1,183-point k-mesh for the density and further k-points of its own for the field's response): 97 s on 16 vCPUs (AMD EPYC).", "r²SCAN+rVV10 finite-difference Γ-point phonons with their ground state (4 atoms, 450 k-points): 20 s on 16 vCPUs (AMD EPYC).", "r²SCAN DFPT permittivity and Born charges with their ground state (4 atoms, 450 k-points, 972-point k-mesh for the density and further k-points of its own for the field's response): 35 s on 16 vCPUs (AMD EPYC).", "Together these used 41 vCPU-minutes."]}}